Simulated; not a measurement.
{"formula": "Ba2Ca3", "space_group": "Cmce", "property": "magnetic ground state among collinear orders", "method": {"name": "r²SCAN", "program": "dft", "known_error": "On metals with no moment on V to Ni or in an f shell in our tests, it told rightly whether a magnet has a net moment or is an antiferromagnet in 4 of 7, gave moments to 7 of 18 that have no magnetic order, and made weak magnets' moments several times too large. Its competing phases and elements may have used any of our builds. Put on one zero, their energies agreed within 0.13 meV per atom in nine of ten, but about one magnetic run in fifty ended in another state."}, "notes": ["The moments are spins alone, and a site's is that within a sphere whose radius is about 0.4 of its atom's shortest bond.", "A label such as Ca2 counts that element's sites, in the structure's order."], "caution": "Some of these results are doubtful; see the notes after them.", "structure": {"cell": {"a": 6.398, "b": 14.338, "c": 11.734}, "sites": [["Ba", "8f", 0, 0.2122, 0.372], ["Ca", "4a", 0, 0, 0], ["Ca", "8f", 0, 0.0621, 0.6642]], "relaxed_in": "r²SCAN", "starting_structure": "a calculated one from the Alexandria database"}, "values": {"magnetic_order": "antiferromagnetic", "kind_of_order_is_decided_in_this_method": true, "net_moment_μB_per_formula_unit": 0.0}, "ground_state": {"method": "r²SCAN", "program": "dft", "energy_above_hull_meV_per_atom": 62}, "notes_on_the_results": {"notes": ["By their coarse meshes of k-points, the list's energies can be several meV off.", "Spins are parallel out to 4.29 Å, and opposed in all of the Ba–Ba pairs at 4.52 Å and in all at 5.97 Å. The spins form alternating (010) layers, 1.1 to 6.1 Å apart. Only some starts reach its moments, and DFT often gives such a metal moments that the real one lacks, so this one's may not be real.", "This is the lowest state found from eight collinear starts. The list's distances and energies, per Ba, are from rougher runs with fewer k-points, on the structure relaxed from parallel spins. With the two compared states relaxed and with the full k-points, this state lies 54 meV per Ba below the state without moments. The list leaves out further states, from −11.6 up."]}}